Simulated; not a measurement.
{"formula": "NaNd(SO4)2", "space_group": "P-1", "property": "infrared spectrum", "method": {"name": "r²SCAN, from the harmonic vibrations at Γ and the Born charges", "program": "our DFT code", "known_error": "In our tests of r²SCAN on 200 measured infrared and Raman lines of 41 crystals, half of the frequencies were within 1.6% and nine in ten within 7%, soft ones worst, but no intensity was compared with a measurement; none of those tests used our PAW files with 4f in the core."}, "notes": ["By symmetry, the optical modes are 36Ag, seen in Raman spectra alone; and 33Au, seen in infrared spectra alone.", "Only a few kinds of bond are examined in naming a mode's motion, so it may also stretch others.", "The lines are at their harmonic, transverse frequencies. Stability away from Γ wasn't calculated. Intensities are areas, averaged over directions and for a mole of the formula as it's written. A relative one has the largest as 100, and is null where symmetry forbids the line. Only the main shares of the kinetic energy are given.", "The remaining notes are on the crystal's structure and ground state.", "Nd is calculated as trivalent, with its 4f electrons held in the core, so their moment and levels are left out. Its PAW file is pslibrary's, regenerated with an added f projector that was set by agreement with VASP.", "The gap in r²SCAN is usually too narrow, but the 4f levels that are left out, above all Pr's and Tb's, can really lie inside a wide gap, and make the real one narrower still."], "structure": {"cell": {"a": 6.313, "b": 6.952, "c": 7.123, "alpha": 99.05, "beta": 96.35, "gamma": 90.7}, "sites": [["Na", "2i", 0.0595, 0.193, 0.2876], ["Nd", "2i", 0.3618, 0.6947, 0.2048], ["S", "2i", 0.1323, 0.3177, 0.7856], ["S", "2i", 0.4361, 0.7873, 0.7144], ["O", "2i", 0.0023, 0.1608, 0.8406], ["O", "2i", 0.0175, 0.5268, 0.2494], ["O", "2i", 0.247, 0.2458, 0.621], ["O", "2i", 0.2856, 0.7927, 0.5404], ["O", "2i", 0.3026, 0.393, 0.9445], ["O", "2i", 0.3115, 0.794, 0.879], ["O", "2i", 0.4108, 0.0446, 0.2535], ["O", "2i", 0.4399, 0.391, 0.3126]], "relaxed_in": "r²SCAN", "starting_structure": "a measured one from the Crystallography Open Database"}, "values": {"infrared_active_lines": 33, "strongest_line_cm-1": 1095, "its_intensity_km_per_mol": 1869, "total_intensity_km_per_mol": 7514, "highest_polar_longitudinal_frequency_cm-1": 1248, "lines": [{"frequency_cm-1": 68, "symmetry": "Ag", "relative_intensity": null, "raman_active": true, "kinetic_energy": "Nd 43%, O 37%"}, {"frequency_cm-1": 82, "symmetry": "Ag", "relative_intensity": null, "raman_active": true, "kinetic_energy": "O 63%, Na 21%"}, {"frequency_cm-1": 92, "symmetry": "Ag", "relative_intensity": null, "raman_active": true, "kinetic_energy": "Nd 61%, O 18%"}, {"frequency_cm-1": 98, "symmetry": "Au", "relative_intensity": 1, "raman_active": false, "kinetic_energy": "Na 85%"}, {"frequency_cm-1": 99, "symmetry": "Ag", "relative_intensity": null, "raman_active": true, "kinetic_energy": "O 37%, Na 32%, Nd 23%"}, {"frequency_cm-1": 105, "symmetry": "Au", "relative_intensity": 0, "raman_active": false, "kinetic_energy": "O 94%", "motion": "turns SO₄ groups"}, {"frequency_cm-1": 108, "symmetry": "Ag", "relative_intensity": null, "raman_active": true, "kinetic_energy": "Nd 45%, Na 27%, O 24%"}, {"frequency_cm-1": 111, "symmetry": "Ag", "relative_intensity": null, "raman_active": true, "kinetic_energy": "O 57%, Na 21%"}, {"frequency_cm-1": 119, "symmetry": "Ag", "relative_intensity": null, "raman_active": true, "kinetic_energy": "O 44%, Nd 28%, Na 15%"}, {"frequency_cm-1": 119, "symmetry": "Au", "relative_intensity": 0, "raman_active": false, "kinetic_energy": "Na 51%, O 25%, Nd 17%"}, {"frequency_cm-1": 128, "symmetry": "Au", "relative_intensity": 3, "raman_active": false, "kinetic_energy": "O 45%, Nd 27%, S 22%", "motion": "shifts SO₄ groups"}, {"frequency_cm-1": 131, "symmetry": "Ag", "relative_intensity": null, "raman_active": true, "kinetic_energy": "O 72%, Na 17%", "motion": "turns SO₄ groups"}, {"frequency_cm-1": 140, "symmetry": "Ag", "relative_intensity": null, "raman_active": true, "kinetic_energy": "O 62%, Na 20%"}, {"frequency_cm-1": 145, "symmetry": "Au", "relative_intensity": 4, "raman_active": false, "kinetic_energy": "O 41%, Nd 29%, Na 16%"}, {"frequency_cm-1": 156, "symmetry": "Au", "relative_intensity": 3, "raman_active": false, "kinetic_energy": "O 71%, Na 22%", "motion": "turns SO₄ groups"}, {"frequency_cm-1": 160, "symmetry": "Ag", "relative_intensity": null, "raman_active": true, "kinetic_energy": "O 46%, Na 35%"}, {"frequency_cm-1": 163, "symmetry": "Au", "relative_intensity": 6, "raman_active": false, "kinetic_energy": "O 55%, Na 19%, S 16%"}, {"frequency_cm-1": 169, "symmetry": "Ag", "relative_intensity": null, "raman_active": true, "kinetic_energy": "O 68%, Na 17%", "motion": "turns SO₄ groups"}, {"frequency_cm-1": 171, "symmetry": "Au", "relative_intensity": 9, "raman_active": false, "kinetic_energy": "O 59%, Nd 17%"}, {"frequency_cm-1": 181, "symmetry": "Ag", "relative_intensity": null, "raman_active": true, "kinetic_energy": "O 60%, Na 28%"}, {"frequency_cm-1": 185, "symmetry": "Au", "relative_intensity": 3, "raman_active": false, "kinetic_energy": "O 84%", "motion": "turns SO₄ groups"}, {"frequency_cm-1": 188, "symmetry": "Au", "relative_intensity": 4, "raman_active": false, "kinetic_energy": "Na 54%, O 33%"}, {"frequency_cm-1": 192, "symmetry": "Ag", "relative_intensity": null, "raman_active": true, "kinetic_energy": "O 48%, Na 38%"}, {"frequency_cm-1": 199, "symmetry": "Au", "relative_intensity": 2, "raman_active": false, "kinetic_energy": "O 90%", "motion": "turns SO₄ groups"}, {"frequency_cm-1": 206, "symmetry": "Au", "relative_intensity": 13, "raman_active": false, "kinetic_energy": "O 67%, Nd 16%", "motion": "stretches Nd–O"}, {"frequency_cm-1": 207, "symmetry": "Ag", "relative_intensity": null, "raman_active": true, "kinetic_energy": "O 65%, S 17%", "motion": "shifts SO₄ groups"}, {"frequency_cm-1": 209, "symmetry": "Ag", "relative_intensity": null, "raman_active": true, "kinetic_energy": "O 65%, S 19%", "motion": "shifts SO₄ groups"}, {"frequency_cm-1": 215, "symmetry": "Au", "relative_intensity": 4, "raman_active": false, "kinetic_energy": "O 75%", "motion": "stretches Nd–O"}, {"frequency_cm-1": 230, "symmetry": "Ag", "relative_intensity": null, "raman_active": true, "kinetic_energy": "O 83%", "motion": "turns SO₄ groups"}, {"frequency_cm-1": 236, "symmetry": "Ag", "relative_intensity": null, "raman_active": true, "kinetic_energy": "O 74%", "motion": "stretches Nd–O"}, {"frequency_cm-1": 239, "symmetry": "Au", "relative_intensity": 5, "raman_active": false, "kinetic_energy": "O 80%", "motion": "turns SO₄ groups"}, {"frequency_cm-1": 247, "symmetry": "Au", "relative_intensity": 7, "raman_active": false, "kinetic_energy": "O 78%", "motion": "turns SO₄ groups"}, {"frequency_cm-1": 248, "symmetry": "Ag", "relative_intensity": null, "raman_active": true, "kinetic_energy": "O 80%", "motion": "turns SO₄ groups"}, {"frequency_cm-1": 402, "symmetry": "Au", "relative_intensity": 0, "raman_active": false, "kinetic_energy": "O 100%", "motion": "bends SO₄ groups"}, {"frequency_cm-1": 402, "symmetry": "Ag", "relative_intensity": null, "raman_active": true, "kinetic_energy": "O 100%", "motion": "bends SO₄ groups"}, {"frequency_cm-1": 435, "symmetry": "Au", "relative_intensity": 0, "raman_active": false, "kinetic_energy": "O 99%", "motion": "bends SO₄ groups"}, {"frequency_cm-1": 452, "symmetry": "Ag", "relative_intensity": null, "raman_active": true, "kinetic_energy": "O 100%", "motion": "bends SO₄ groups"}, {"frequency_cm-1": 467, "symmetry": "Au", "relative_intensity": 0, "raman_active": false, "kinetic_energy": "O 100%", "motion": "bends SO₄ groups"}, {"frequency_cm-1": 471, "symmetry": "Ag", "relative_intensity": null, "raman_active": true, "kinetic_energy": "O 100%", "motion": "bends SO₄ groups"}, {"frequency_cm-1": 531, "symmetry": "Ag", "relative_intensity": null, "raman_active": true, "kinetic_energy": "O 100%", "motion": "bends SO₄ groups"}, {"frequency_cm-1": 534, "symmetry": "Au", "relative_intensity": 0, "raman_active": false, "kinetic_energy": "O 99%", "motion": "bends SO₄ groups"}, {"frequency_cm-1": 580, "symmetry": "Au", "relative_intensity": 7, "raman_active": false, "kinetic_energy": "O 76%, S 24%", "motion": "bends SO₄ groups"}, {"frequency_cm-1": 584, "symmetry": "Ag", "relative_intensity": null, "raman_active": true, "kinetic_energy": "O 77%, S 23%", "motion": "bends SO₄ groups"}, {"frequency_cm-1": 591, "symmetry": "Au", "relative_intensity": 1, "raman_active": false, "kinetic_energy": "O 79%, S 21%", "motion": "bends SO₄ groups"}, {"frequency_cm-1": 595, "symmetry": "Ag", "relative_intensity": null, "raman_active": true, "kinetic_energy": "O 77%, S 23%", "motion": "bends SO₄ groups"}, {"frequency_cm-1": 596, "symmetry": "Au", "relative_intensity": 7, "raman_active": false, "kinetic_energy": "O 74%, S 25%", "motion": "bends SO₄ groups"}, {"frequency_cm-1": 606, "symmetry": "Ag", "relative_intensity": null, "raman_active": true, "kinetic_energy": "O 81%, S 19%", "motion": "bends SO₄ groups"}, {"frequency_cm-1": 609, "symmetry": "Au", "relative_intensity": 0, "raman_active": false, "kinetic_energy": "O 79%, S 21%", "motion": "bends SO₄ groups"}, {"frequency_cm-1": 616, "symmetry": "Ag", "relative_intensity": null, "raman_active": true, "kinetic_energy": "O 79%, S 21%", "motion": "bends SO₄ groups"}, {"frequency_cm-1": 653, "symmetry": "Au", "relative_intensity": 16, "raman_active": false, "kinetic_energy": "O 74%, S 26%", "motion": "bends SO₄ groups"}, {"frequency_cm-1": 655, "symmetry": "Ag", "relative_intensity": null, "raman_active": true, "kinetic_energy": "O 77%, S 22%", "motion": "bends SO₄ groups"}, {"frequency_cm-1": 661, "symmetry": "Ag", "relative_intensity": null, "raman_active": true, "kinetic_energy": "O 75%, S 25%", "motion": "bends SO₄ groups"}, {"frequency_cm-1": 665, "symmetry": "Au", "relative_intensity": 2, "raman_active": false, "kinetic_energy": "O 76%, S 24%", "motion": "bends SO₄ groups"}, {"frequency_cm-1": 985, "symmetry": "Au", "relative_intensity": 3, "raman_active": false, "kinetic_energy": "O 98%", "motion": "stretches S–O symmetrically"}, {"frequency_cm-1": 988, "symmetry": "Ag", "relative_intensity": null, "raman_active": true, "kinetic_energy": "O 99%", "motion": "stretches S–O symmetrically"}, {"frequency_cm-1": 1016, "symmetry": "Au", "relative_intensity": 1, "raman_active": false, "kinetic_energy": "O 99%", "motion": "stretches S–O symmetrically"}, {"frequency_cm-1": 1021, "symmetry": "Ag", "relative_intensity": null, "raman_active": true, "kinetic_energy": "O 99%", "motion": "stretches S–O symmetrically"}, {"frequency_cm-1": 1070, "symmetry": "Au", "relative_intensity": 69, "raman_active": false, "kinetic_energy": "O 58%, S 42%", "motion": "stretches S–O antisymmetrically"}, {"frequency_cm-1": 1077, "symmetry": "Ag", "relative_intensity": null, "raman_active": true, "kinetic_energy": "O 59%, S 41%", "motion": "stretches S–O antisymmetrically"}, {"frequency_cm-1": 1091, "symmetry": "Ag", "relative_intensity": null, "raman_active": true, "kinetic_energy": "O 57%, S 43%", "motion": "stretches S–O antisymmetrically"}, {"frequency_cm-1": 1095, "symmetry": "Au", "relative_intensity": 100, "raman_active": false, "kinetic_energy": "O 57%, S 43%", "motion": "stretches S–O antisymmetrically"}, {"frequency_cm-1": 1106, "symmetry": "Au", "relative_intensity": 51, "raman_active": false, "kinetic_energy": "O 56%, S 44%", "motion": "stretches S–O antisymmetrically"}, {"frequency_cm-1": 1115, "symmetry": "Ag", "relative_intensity": null, "raman_active": true, "kinetic_energy": "O 56%, S 44%", "motion": "stretches S–O antisymmetrically"}, {"frequency_cm-1": 1127, "symmetry": "Ag", "relative_intensity": null, "raman_active": true, "kinetic_energy": "O 55%, S 45%", "motion": "stretches S–O antisymmetrically"}, {"frequency_cm-1": 1128, "symmetry": "Au", "relative_intensity": 3, "raman_active": false, "kinetic_energy": "O 56%, S 43%", "motion": "stretches S–O antisymmetrically"}, {"frequency_cm-1": 1156, "symmetry": "Ag", "relative_intensity": null, "raman_active": true, "kinetic_energy": "O 56%, S 44%", "motion": "stretches S–O antisymmetrically"}, {"frequency_cm-1": 1162, "symmetry": "Au", "relative_intensity": 67, "raman_active": false, "kinetic_energy": "O 57%, S 43%", "motion": "stretches S–O antisymmetrically"}, {"frequency_cm-1": 1183, "symmetry": "Ag", "relative_intensity": null, "raman_active": true, "kinetic_energy": "O 54%, S 46%", "motion": "stretches S–O antisymmetrically"}, {"frequency_cm-1": 1184, "symmetry": "Au", "relative_intensity": 7, "raman_active": false, "kinetic_energy": "O 56%, S 44%", "motion": "stretches S–O antisymmetrically"}]}, "ground_state": {"method": "r²SCAN", "program": "our DFT code", "energy_above_hull_meV_per_atom": 0, "magnetic_order_without_4f_moments": "none"}, "notes_on_the_results": {"notes": ["The Born charges, as means over directions and each element's atoms, are 1.19 for Na, 4.08 for Nd, 3.64 for S and −1.57 for O. A line's dipole needn't follow from the mean Born charges, since their principal values run from 2.69 to 4.57 for S and from −3.11 to −0.77 for O."]}, "run_times": {"this_property": ["Our DFT code, r²SCAN DFPT Γ-point phonons, permittivity and Born charges with their ground state (24 atoms, 36 k-points): 24 min on 16 vCPUs (Intel Xeon)."]}}